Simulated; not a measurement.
{"formula": "CsGd2CuSeS3", "space_group": "Cmcm", "property": "relaxed structure and formation energy", "method": {"name": "r²SCAN+rVV10", "program": "dft"}, "notes": ["A learned potential took the relaxation's first steps, and DFT finished it. No distortion of lower symmetry was looked for, except any that an order of spins or orbitals brings, so the crystal may be unstable against one.", "The hull is built from a list of measured and predicted phases of these elements, in the same method. Most of those were relaxed by a learned potential and then loosely by DFT, which in a few left the potential's cell as it was.", "In our tests the cohesive energies of 22 transition metals missed by 0.4 eV per atom on average, and a compound carries its elements' errors in proportion.", "A label such as S1 counts that element's sites, in the structure's order.", "Our list of phases has no other structure of this formula, so none was compared.", "The gap in r²SCAN+rVV10 is typically 20 to 30% too narrow, by our tests.", "r²SCAN+rVV10 can choose the wrong magnetic order, or give one to a crystal that really has none."], "structure": {"cell": {"a": 4.064, "b": 14.26, "c": 13.893}, "sites": [["Cs", "4c", 0, 0.1014, 0.25], ["Gd", "8f", 0, 0.3608, 0.0624], ["Cu", "4c", 0, 0.829, 0.25], ["Se", "4a", 0, 0, 0], ["S", "4c", 0, 0.4129, 0.25], ["S", "8f", 0, 0.2588, 0.6084]], "relaxed_in": "r²SCAN+rVV10", "before_relaxation": {"source": "a calculated one from the Open Quantum Materials Database", "space_group": "Cmcm", "cell": {"a": 4.095, "b": 14.388, "c": 14.004}, "sites": [["Cs", "4c", 0, 0.1019, 0.25], ["Gd", "8f", 0, 0.3608, 0.0632], ["Cu", "4c", 0, 0.8302, 0.25], ["Se", "4a", 0, 0, 0], ["S", "4c", 0, 0.4137, 0.25], ["S", "8f", 0, 0.2575, 0.6073]]}}, "values": {"formation_energy_eV_per_atom": -1.881, "energy_above_hull_meV_per_atom": 0, "cohesive_energy_eV_per_atom": 5.06, "band_gap_eV": 1.33, "gap_is_direct": false, "least_direct_gap_eV": 1.35, "density_g_per_cm3": 5.66, "volume_Å3_per_atom": 25.16, "magnetic_order": "antiferromagnetic", "kind_of_order_is_decided_in_this_method": true, "net_moment_μB_per_formula_unit": 0.0, "dimensions_of_bonding": 3, "is_polar": false, "nearest_neighbours_Å": {"Cu–S": 2.33, "Gd–S": 2.71, "Gd–Se": 2.97, "Cs–S": 3.37}, "neighbours": {"Cs": "6 S (2 at 3.37 and 4 at 3.46 Å) and 2 Se at 3.76 Å", "Gd": "4 S (1 at 2.71, 2 at 2.73 and 1 at 2.78 Å), 2 Se at 2.97 Å and 2 Cu at 3.34 Å [GdS₄Se₂ octahedron, angles 83 to 96°]", "Cu": "4 S (2 at 2.33 and 2 at 2.36 Å) and 4 Gd at 3.34 Å [CuS₄ tetrahedron, angles 106 to 119°]", "Se": "4 Gd at 2.97 Å and 2 Cs at 3.76 Å", "S1": "2 Cu at 2.36 Å (119° apart), 2 Gd at 2.71 Å and 2 Cs at 3.37 Å", "S2": "1 Cu at 2.33 Å, 3 Gd (2 at 2.73 and 1 at 2.78 Å) and 2 Cs at 3.46 Å"}, "shortest_distances_of_other_pairs_Å": {"Cs–Cu": 3.83}, "lowest_mixture_of_other_formulas": [{"formula": "CsGd2CuS4", "space_group": "Cmcm", "share_of_atoms": 0.75, "formation_energy_eV_per_atom": -1.901, "structure_is_from": "OQMD"}, {"formula": "CsGd2CuSe4", "space_group": "Cmcm", "share_of_atoms": 0.25, "formation_energy_eV_per_atom": -1.739, "structure_is_by_analogy": true}], "energy_above_that_mixture_meV_per_atom": -20}, "notes_on_the_results": {"notes": ["Through its 2 Se and 4 S, Gd shares edges with 5 Gd and 2 Cu, and corners with 3 Gd (Gd–S/Se–Gd 148 to 180°) and 1 Cu. Through its 4 S, Cu shares edges with 4 Gd, and corners with 2 Gd and 2 Cu (Cu–S–Cu 119°). That count leaves out Cs.", "The formation energy is relative to bcc Cs, ferromagnetic hcp Gd, fcc Cu, trigonal Se and orthorhombic S₈.", "The band gap is indirect, from a point near k = (0, 1, 0.39) to the zone-boundary point k = (0, 1, 0). At their nearest, the two edges' k-points lie 0.18 Å⁻¹ apart. The least direct gap lies at the zone-boundary point k = (0, 1, 0). Here k is in the reciprocal axes of the conventional cell."], "on_the_method": {"known_error": "On compounds with a large volume per atom in our tests, it missed measured formation enthalpies by 0.06 eV per atom and volumes by 1.7% on average. Its competing phases and elements may have used any of our builds. Put on one zero, their energies agreed within 0.13 meV per atom in nine of ten, but about one magnetic run in fifty ended in another state."}}, "run_times": {"relaxation_and_ground_state": ["The learned potential PET-OMat, first guess at the structure, which DFT may not use (16 atoms): 11 s on 4 vCPUs (AMD EPYC).", "r²SCAN+rVV10 single point, 7 runs (16 atoms, spin-polarised): from 31 s (20 k-points, light settings) to 47 s (24 k-points) on 4 vCPUs (Intel Xeon), summing to 4.3 min.", "r²SCAN+rVV10 single point, 11 runs (spin-polarised): from 10 s (32 atoms, 10 k-points, light settings) to 27 s (32 atoms, 12 k-points, light settings) on 16 vCPUs, summing to 2.9 min.", "r²SCAN+rVV10 relaxation (16 atoms, 24 k-points, spin-polarised, 5 steps): 32 s on 16 vCPUs (Intel Xeon).", "r²SCAN+rVV10 single point with band energies, 3 runs (16 atoms, 96 k-points, spin-polarised): from 19 s (bands at 9 k-points) to 44 s (bands at 60 k-points) on 16 vCPUs (AMD EPYC), summing to 90 s.", "Together these used 97 vCPU-minutes."]}}